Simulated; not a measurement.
{"material": "KNbO₃/K₀.₅Na₀.₅NbO₃ on Sr₀.₅Pb₀.₅TiO₃(001)", "family": "junctions of perovskite oxides", "design": {"substrate": "Sr0.5Pb0.5TiO3", "face": "001", "first": "KNbO3", "second": "K0.5Na0.5NbO3"}, "junction": "KNbO₃/K₀.₅Na₀.₅NbO₃ on Sr₀.₅Pb₀.₅TiO₃(001)", "structure": "perovskite", "substrate": "Sr₀.₅Pb₀.₅TiO₃", "face": "(001)", "method": {"program": "dft", "version": "0.2.0 for most permittivities and relaxations of superlattices", "settings": "PAW at 520 eV. Each layer is relaxed in r²SCAN as a strained bulk crystal. Its band edges are those of a dielectric-dependent hybrid, which is PBE0 with its share of exact exchange set once to the inverse of the layer's electronic permittivity in r²SCAN. r²SCAN adds the shifts from a finer k-mesh and from spin–orbit coupling. The potentials at the atoms of an r²SCAN superlattice line up the two layers, whose middles are held while the interfaces relax, and the barriers are the mean of its two interfaces'."}, "check_against_measurements": {"summary": "The barrier for holes was compared with five measured junctions (Schafranek et al., 2011; Treske et al., 2015; Baniecki et al., 2017; Kim et al., 2019; Hoffmann et al., 2026), which are too few for a verdict. Two of the five are photoemission values that their authors think 0.3 and 0.4 eV too small, and two more junctions were left out since laboratories disagree. Its mean error was 0.58 eV in a value, more than the measured values' mean size of 0.34 eV, and 0.43 eV in a change between two junctions, which beats predicting no change (0.73 eV) only through one of the five. Two barriers calculated as 1.1 eV were measured as 0.16 and 0.30 eV, and one calculated as −0.54 eV as 0.15 eV. HSE06, which hadn't been chosen beforehand, did better on the same five, with 0.37 eV in a value and 0.16 eV in a change. The barrier for electrons did worse than predicting no change, with a mean error of 1.2 eV on six junctions, whose values were derived from valence offsets and gaps, or from tunnelling fits that their authors call underestimates (Kim et al., 2017 and 2019; Cho et al., 2021). Alloys and the gaps are unchecked.", "properties": {"barrier for holes": {"bar": "missed, with too few cases, an error in a change of 0.43 eV, against a bar of 0.35 and 0.73 for predicting no change, and an error in a value of 0.58 eV, against a bar of 0.17", "least_change_taken_as_resolved": "0.75 eV"}}, "failed": {"barrier for electrons": "an error in a change of 0.83 eV, against a bar of 0.13 and 0.27 for predicting no change"}}, "warnings": "An alloy is one small ordered cell, the interfaces are undoped, and the atoms don't vibrate. Whether a layer could be grown, or would relax its strain, separate or take another structure, is untested. Each bulk layer keeps a centre of inversion, so a ferroelectric is calculated unpolarised. The superlattice's free planes can polarise. In five junctions with a titanate, barring their moves in the plane changed the r²SCAN line-up by up to 0.05 eV. Relaxed in the DFT code's r²SCAN, eleven alloys' lattice constants lay from 0.1% below to 0.8% above the interpolated ones, so an alloy's strains can be out by that much. Two B cations in equal amounts are in rock-salt order, whose gap may be far from a random alloy's. The layers share an AO plane at one interface and a BO₂ plane at the other, and the barriers are the mean of the two. Those planes leave no charge even where the cations' valences differ, so any electron gas is left out.", "definitions": "The barrier for electrons is the second layer's conduction edge less the first's, and that for holes is the first's valence edge less the second's. Of the four methods, the last is the result, and the only one that the check against measurements speaks of. The substrate only sets the lattice in the plane. Strain is positive under tension, against a lattice that in an alloy is interpolated linearly between calculated ones.", "barriers_from_the_first_layer_into_the_second_eV": {"r²SCAN": {"electrons": 0.084, "holes": 0.009}, "HSE06": {"electrons": 0.091, "holes": 0.0}, "dielectric-dependent hybrid": {"electrons": 0.097, "holes": 0.013}, "that hybrid with spin–orbit coupling": {"electrons": 0.107, "holes": 0.019}}, "calculated_alignment": "between straddling and staggered, as one barrier is under 0.1 eV", "layers": [{"material": "KNbO₃", "is_an_ordered_model_of_an_alloy": false, "strains_along_the_cell_vectors_in_the_plane_percent": [-1.91, -1.91], "principal_strains_in_the_plane_percent": [-1.91, -1.91], "strain_along_the_growth_percent": 0.76, "mean_bonds_A": {"Nb–O": 1.978}, "mean_B_O_B_angles_degrees": {"in the plane": 179.8, "across the plane": 179.9}, "electronic_permittivity_r2scan": 5.64, "share_of_exact_exchange": 0.177, "orbitals_of_the_edges_r2scan": {"valence": {"O 2p": 1.0}, "conduction": {"Nb 4d": 1.0}}, "gap_eV": {"r²SCAN": 1.994, "HSE06": 2.885, "dielectric-dependent hybrid": 3.011, "that hybrid with spin–orbit coupling": 2.966}, "structure_before_relaxing_A": {"symbols": ["O", "O", "O", "O", "O", "O", "O", "O", "O", "O", "O", "O", "Nb", "Nb", "Nb", "Nb", "K", "K", "K", "K"], "cell": [[5.544, 0.0, 0.0], [0.0, 5.544, 0.0], [0.0, 0.0, 8.085052]], "positions": [[1.2474, 1.5246, -0.202155], [4.0194, 1.2474, 0.202155], [1.5246, 4.2966, -0.202155], [4.2966, 4.0194, 0.202155], [0.277161, 0.0, 2.021263], [2.494839, 2.772, 2.021263], [1.2474, 1.5246, 4.244681], [4.0194, 1.2474, 3.840371], [1.5246, 4.2966, 4.244681], [4.2966, 4.0194, 3.840371], [-0.277161, 0.0, 6.063789], [3.049161, 2.772, 6.063789], [0.0, 0.0, 0.0], [2.772, 2.772, 0.0], [0.0, 0.0, 4.042526], [2.772, 2.772, 4.042526], [2.772, 0.0, 2.021263], [0.0, 2.772, 2.021263], [2.772, 0.0, 6.063789], [0.0, 2.772, 6.063789]]}, "structure_after_relaxing_A": {"symbols": ["O", "O", "O", "O", "O", "O", "O", "O", "O", "O", "O", "O", "Nb", "Nb", "Nb", "Nb", "K", "K", "K", "K"], "cell": [[5.544, 0.0, 0.0], [0.0, 5.544, 0.0], [0.0, 0.0, 8.052885]], "positions": [[1.384137, 1.387855, 8.051945], [4.156137, 1.384145, 0.000939], [1.387863, 4.159855, 8.051945], [4.159863, 4.156145, 0.000939], [0.001014, 0.000207, 2.013221], [2.770986, 2.772207, 2.013221], [1.384137, 1.387855, 4.027382], [4.156137, 1.384145, 4.025503], [1.387863, 4.159855, 4.027382], [4.159863, 4.156145, 4.025503], [5.542986, -0.000207, 6.039664], [2.773014, 2.771793, 6.039664], [0.0, 0.0, 0.0], [2.772, 2.772, 0.0], [0.0, 0.0, 4.026442], [2.772, 2.772, 4.026442], [2.77199, 6e-05, 2.013221], [1e-05, 2.77206, 2.013221], [2.77201, -6e-05, 6.039664], [-1e-05, 2.77194, 6.039664]]}}, {"material": "K₀.₅Na₀.₅NbO₃", "is_an_ordered_model_of_an_alloy": true, "strains_along_the_cell_vectors_in_the_plane_percent": [-0.5, -0.5], "principal_strains_in_the_plane_percent": [-0.5, -0.5], "strain_along_the_growth_percent": 1.07, "mean_bonds_A": {"Nb–O": 1.979}, "mean_B_O_B_angles_degrees": {"in the plane": 169.0, "across the plane": 171.3}, "electronic_permittivity_r2scan": 5.57, "share_of_exact_exchange": 0.179, "orbitals_of_the_edges_r2scan": {"valence": {"O 2p": 0.998}, "conduction": {"O 2p": 0.011, "Nb 4d": 0.989}}, "gap_eV": {"r²SCAN": 2.087, "HSE06": 2.977, "dielectric-dependent hybrid": 3.121, "that hybrid with spin–orbit coupling": 3.093}, "structure_before_relaxing_A": {"symbols": ["O", "O", "O", "O", "O", "O", "O", "O", "O", "O", "O", "O", "Nb", "Nb", "Nb", "Nb", "K", "Na", "K", "Na"], "cell": [[5.544, 0.0, 0.0], [0.0, 5.544, 0.0], [0.0, 0.0, 7.903855]], "positions": [[1.2474, 1.5246, -0.197596], [4.0194, 1.2474, 0.197596], [1.5246, 4.2966, -0.197596], [4.2966, 4.0194, 0.197596], [0.2772, 0.0, 1.975964], [2.4948, 2.772, 1.975964], [1.2474, 1.5246, 4.149524], [4.0194, 1.2474, 3.754331], [1.5246, 4.2966, 4.149524], [4.2966, 4.0194, 3.754331], [-0.2772, 0.0, 5.927891], [3.0492, 2.772, 5.927891], [0.0, 0.0, 0.0], [2.772, 2.772, 0.0], [0.0, 0.0, 3.951927], [2.772, 2.772, 3.951927], [2.772, 0.0, 1.975964], [0.0, 2.772, 1.975964], [2.772, 0.0, 5.927891], [0.0, 2.772, 5.927891]]}, "structure_after_relaxing_A": {"symbols": ["O", "O", "O", "O", "O", "O", "O", "O", "O", "O", "O", "O", "Nb", "Nb", "Nb", "Nb", "K", "Na", "K", "Na"], "cell": [[5.544, 0.0, 0.0], [0.0, 5.544, 0.0], [0.0, 0.0, 7.964182]], "positions": [[1.259349, 1.512633, 7.811831], [4.058386, 1.286382, 0.000272], [1.485614, 4.257618, 7.963909], [4.284651, 4.031367, 0.152351], [0.081461, 0.127968, 1.991045], [2.643545, 2.691147, 1.991045], [1.259349, 1.512633, 4.134442], [4.058386, 1.286382, 3.981818], [1.485614, 4.257618, 3.982363], [4.284651, 4.031367, 3.82974], [5.462539, -0.127968, 5.973136], [2.900455, 2.852853, 5.973136], [0.0, -0.0, -0.0], [2.772, 2.772, -0.0], [0.0, -0.0, 3.982091], [2.772, 2.772, 3.982091], [2.792204, -0.019964, 1.991045], [0.027833, 2.744306, 1.991045], [2.751796, 0.019964, 5.973136], [-0.027833, 2.799694, 5.973136]]}}], "superlattice": {"thicknesses_A": {"K₀.₅Na₀.₅NbO₃": 21.9, "KNbO₃": 26.2}, "atoms_held": [1, 3, 6, 8, 11, 14, 17, 20, 23, 26, 29, 31, 34, 36, 39, 42, 45, 48, 51, 53, 56, 59, 63, 66, 70, 73, 76, 79, 82, 85, 89, 92, 95, 98, 102, 105, 108, 111, 115, 118], "structure_before_relaxing_A": {"symbols": ["O", "O", "O", "O", "O", "O", "O", "O", "O", "O", "O", "O", "O", "O", "O", "O", "O", "O", "O", "O", "O", "O", "O", "O", "O", "O", "O", "O", "O", "O", "O", "O", "O", "Nb", "Nb", "Nb", "Nb", "Nb", "Nb", "Nb", "Nb", "Nb", "Nb", "Nb", "K", "K", "K", "Na", "Na", "Na", "K", "K", "Na", "Na", "Na", "O", "O", "O", "O", "O", "O", "O", "O", "O", "O", "O", "O", "O", "O", "O", "O", "O", "O", "O", "O", "O", "O", "O", "O", "O", "O", "O", "O", "O", "O", "O", "O", "O", "O", "O", "O", "O", "O", "O", "Nb", "Nb", "Nb", "Nb", "Nb", "Nb", "Nb", "Nb", "Nb", "Nb", "Nb", "Nb", "Nb", "K", "K", "K", "K", "K", "K", "K", "K", "K", "K", "K", "K", "K"], "cell": [[5.544, 0.0, 0.0], [0.0, 5.544, 0.0], [0.0, 0.0, 48.073377]], "positions": [[1.259349, 1.512633, 47.921026], [1.259349, 1.512633, 7.811831], [1.259349, 1.512633, 15.776013], [4.058386, 1.286382, 7.964454], [4.058386, 1.286382, 15.928636], [1.485614, 4.257618, 48.073104], [1.485614, 4.257618, 7.963909], [1.485614, 4.257618, 15.928091], [4.284651, 4.031367, 8.116533], [4.284651, 4.031367, 16.080715], [0.081461, 0.127968, 1.991045], [0.081461, 0.127968, 9.955227], [0.081461, 0.127968, 17.919409], [2.643545, 2.691147, 1.991045], [2.643545, 2.691147, 9.955227], [2.643545, 2.691147, 17.919409], [1.259349, 1.512633, 4.134442], [1.259349, 1.512633, 12.098624], [1.259349, 1.512633, 20.062806], [4.058386, 1.286382, 3.981818], [4.058386, 1.286382, 11.946], [4.058386, 1.286382, 19.910182], [1.485614, 4.257618, 3.982363], [1.485614, 4.257618, 11.946545], [1.485614, 4.257618, 19.910727], [4.284651, 4.031367, 3.82974], [4.284651, 4.031367, 11.793922], [4.284651, 4.031367, 19.758104], [5.462539, 5.416032, 5.973136], [5.462539, 5.416032, 13.937318], [2.900455, 2.852853, 5.973136], [2.900455, 2.852853, 13.937318], [2.900455, 2.852853, 21.9015], [-0.0, -0.0, 0.0], [-0.0, -0.0, 7.964182], [-0.0, -0.0, 15.928364], [2.772, 2.772, 7.964182], [2.772, 2.772, 15.928364], [-0.0, -0.0, 3.982091], [-0.0, -0.0, 11.946273], [-0.0, -0.0, 19.910455], [2.772, 2.772, 3.982091], [2.772, 2.772, 11.946273], [2.772, 2.772, 19.910455], [2.792204, 5.524036, 1.991045], [2.792204, 5.524036, 9.955227], [2.792204, 5.524036, 17.919409], [0.027833, 2.744306, 1.991045], [0.027833, 2.744306, 9.955227], [0.027833, 2.744306, 17.919409], [2.751796, 0.019964, 5.973136], [2.751796, 0.019964, 13.937318], [5.516167, 2.799694, 5.973136], [5.516167, 2.799694, 13.937318], [5.516167, 2.799694, 21.9015], [1.384137, 1.387855, 23.913782], [1.384137, 1.387855, 31.966667], [1.384137, 1.387855, 40.019552], [4.156137, 1.384145, 23.915661], [4.156137, 1.384145, 31.968546], [4.156137, 1.384145, 40.021431], [4.156137, 1.384145, 0.000939], [1.387863, 4.159855, 23.913782], [1.387863, 4.159855, 31.966667], [1.387863, 4.159855, 40.019552], [4.159863, 4.156145, 23.915661], [4.159863, 4.156145, 31.968546], [4.159863, 4.156145, 40.021431], [4.159863, 4.156145, 0.000939], [0.001014, 0.000207, 25.927943], [0.001014, 0.000207, 33.980828], [0.001014, 0.000207, 42.033713], [2.770986, 2.772207, 25.927943], [2.770986, 2.772207, 33.980828], [2.770986, 2.772207, 42.033713], [1.384137, 1.387855, 27.942104], [1.384137, 1.387855, 35.994989], [1.384137, 1.387855, 44.047874], [4.156137, 1.384145, 27.940225], [4.156137, 1.384145, 35.99311], [4.156137, 1.384145, 44.045995], [1.387863, 4.159855, 27.942104], [1.387863, 4.159855, 35.994989], [1.387863, 4.159855, 44.047874], [4.159863, 4.156145, 27.940225], [4.159863, 4.156145, 35.99311], [4.159863, 4.156145, 44.045995], [5.542986, 5.543793, 21.901501], [5.542986, 5.543793, 29.954386], [5.542986, 5.543793, 38.007271], [5.542986, 5.543793, 46.060156], [2.773014, 2.771793, 29.954386], [2.773014, 2.771793, 38.007271], [2.773014, 2.771793, 46.060156], [-0.0, -0.0, 23.914722], [-0.0, -0.0, 31.967607], [-0.0, -0.0, 40.020492], [2.772, 2.772, 23.914722], [2.772, 2.772, 31.967607], [2.772, 2.772, 40.020492], [2.772, 2.772, 0.0], [-0.0, -0.0, 27.941164], [-0.0, -0.0, 35.994049], [-0.0, -0.0, 44.046934], [2.772, 2.772, 27.941164], [2.772, 2.772, 35.994049], [2.772, 2.772, 44.046934], [2.77199, 6e-05, 25.927943], [2.77199, 6e-05, 33.980828], [2.77199, 6e-05, 42.033713], [1e-05, 2.77206, 25.927943], [1e-05, 2.77206, 33.980828], [1e-05, 2.77206, 42.033713], [2.77201, 5.54394, 21.901501], [2.77201, 5.54394, 29.954386], [2.77201, 5.54394, 38.007271], [2.77201, 5.54394, 46.060156], [5.54399, 2.77194, 29.954386], [5.54399, 2.77194, 38.007271], [5.54399, 2.77194, 46.060156]]}, "structure_after_relaxing_A": {"symbols": ["O", "O", "O", "O", "O", "O", "O", "O", "O", "O", "O", "O", "O", "O", "O", "O", "O", "O", "O", "O", "O", "O", "O", "O", "O", "O", "O", "O", "O", "O", "O", "O", "O", "Nb", "Nb", "Nb", "Nb", "Nb", "Nb", "Nb", "Nb", "Nb", "Nb", "Nb", "K", "K", "K", "Na", "Na", "Na", "K", "K", "Na", "Na", "Na", "O", "O", "O", "O", "O", "O", "O", "O", "O", "O", "O", "O", "O", "O", "O", "O", "O", "O", "O", "O", "O", "O", "O", "O", "O", "O", "O", "O", "O", "O", "O", "O", "O", "O", "O", "O", "O", "O", "O", "Nb", "Nb", "Nb", "Nb", "Nb", "Nb", "Nb", "Nb", "Nb", "Nb", "Nb", "Nb", "Nb", "K", "K", "K", "K", "K", "K", "K", "K", "K", "K", "K", "K", "K"], "cell": [[5.544, 0.0, 0.0], [0.0, 5.544, 0.0], [0.0, 0.0, 48.073377]], "positions": [[1.386295, 1.408509, 48.040288], [1.259349, 1.512633, 7.811831], [1.28053, 1.51447, 15.796792], [4.058386, 1.286382, 7.964454], [4.086486, 1.28852, 15.930897], [1.412612, 4.189805, 48.071689], [1.485614, 4.257618, 7.963909], [1.538027, 4.291562, 15.921533], [4.284651, 4.031367, 8.116533], [4.336448, 4.000621, 16.068505], [0.049826, 0.077951, 1.988147], [0.081461, 0.127968, 9.955227], [0.066224, 0.118669, 17.927709], [2.741243, 2.739193, 1.995463], [2.643545, 2.691147, 9.955227], [2.699113, 2.724169, 17.92088], [1.264641, 1.527533, 4.090704], [1.259349, 1.512633, 12.098624], [1.202303, 1.586169, 20.002425], [4.068314, 1.262115, 3.980037], [4.058386, 1.286382, 11.946], [4.037076, 1.300924, 19.916183], [1.556196, 4.303487, 3.985956], [1.485614, 4.257618, 11.946545], [1.53143, 4.32907, 19.921647], [4.358659, 3.972721, 3.872899], [4.284651, 4.031367, 11.793922], [4.297282, 4.039705, 19.831511], [5.478402, 5.432386, 5.97415], [5.462539, 5.416032, 13.937318], [2.909662, 2.842908, 5.972527], [2.900455, 2.852853, 13.937318], [2.830441, 2.815609, 21.913248], [-0.025923, -0.054101, 6.5e-05], [0.0, 0.0, 7.964182], [-0.075877, -0.037008, 15.934774], [2.772, 2.772, 7.964182], [2.68931, 2.76472, 15.925511], [-0.090482, -0.038651, 3.978722], [0.0, 0.0, 11.946273], [-0.000191, -0.09717, 19.912161], [2.678016, 2.773875, 3.9877], [2.772, 2.772, 11.946273], [2.730456, 2.682937, 19.92264], [2.755691, 5.529037, 1.971515], [2.792204, 5.524036, 9.955227], [2.777889, 5.511782, 17.918377], [-0.116263, 2.659076, 2.00323], [0.027833, 2.744306, 9.955227], [-0.102363, 2.634635, 17.932863], [2.733852, 0.025498, 5.984213], [2.751796, 0.019964, 13.937318], [5.445953, 2.761099, 5.978411], [5.516167, 2.799694, 13.937318], [5.465213, 2.615517, 21.902078], [1.358177, 1.435292, 23.857276], [1.384137, 1.387855, 31.966667], [1.371138, 1.41949, 40.017973], [4.181797, 1.431622, 23.89618], [4.156137, 1.384145, 31.968546], [4.172331, 1.419646, 40.020889], [4.195482, 1.432492, 0.014097], [1.40032, 4.194524, 23.90512], [1.387863, 4.159855, 31.966667], [1.400125, 4.191465, 40.019556], [4.143768, 4.192595, 23.933932], [4.159863, 4.156145, 31.968546], [4.143061, 4.191753, 40.022144], [4.170084, 4.169998, 0.051028], [0.009906, 0.014121, 25.923886], [0.001014, 0.000207, 33.980828], [0.003217, 0.003298, 42.033077], [2.761286, 2.759956, 25.922641], [2.770986, 2.772207, 33.980828], [2.768456, 2.770847, 42.032617], [1.400537, 1.352781, 27.946711], [1.384137, 1.387855, 35.994989], [1.400011, 1.354198, 44.055135], [4.143226, 1.353758, 27.938718], [4.156137, 1.384145, 35.99311], [4.143055, 1.353824, 44.044037], [1.37044, 4.124796, 27.936922], [1.387863, 4.159855, 35.994989], [1.372709, 4.12742, 44.04791], [4.170726, 4.125736, 27.929342], [4.159863, 4.156145, 35.99311], [4.173652, 4.125356, 44.035969], [5.51217, 5.540462, 21.909254], [5.541409, 5.538016, 29.953245], [5.542986, 5.543793, 38.007271], [5.53004, 5.534851, 46.058944], [2.773868, 2.77021, 29.95264], [2.773014, 2.771793, 38.007271], [2.788286, 2.782746, 46.056979], [-0.009675, -0.073309, 23.907706], [0.0, 0.0, 31.967607], [-0.000259, -0.053043, 40.020632], [2.763436, 2.706869, 23.907692], [2.772, 2.772, 31.967607], [2.771422, 2.718632, 40.020535], [2.73749, 2.717074, -0.003372], [-0.00103, 0.056187, 27.937419], [0.0, 0.0, 35.994049], [-0.005163, 0.052609, 44.046249], [2.769591, 2.826546, 27.938546], [2.772, 2.772, 35.994049], [2.76862, 2.825836, 44.045753], [2.769856, -0.002399, 25.924367], [2.77199, 6e-05, 33.980828], [2.770824, 0.000501, 42.033222], [-0.003986, 2.76902, 25.919968], [1e-05, 2.77206, 33.980828], [-0.000993, 2.772439, 42.033033], [2.767468, 5.519251, 21.931939], [2.771552, 5.553571, 29.95578], [2.77201, 5.54394, 38.007271], [2.765791, 5.544006, 46.059267], [5.543282, 2.781905, 29.955294], [5.54399, 2.77194, 38.007271], [5.53724, 2.770329, 46.061421]]}}, "run_times": ["r²SCAN relaxation of a strained layer in the DFT code, 4 runs (20 atoms): 22 to 54 s each on 16 vCPUs (AMD EPYC, Intel Xeon).", "r²SCAN bands and permittivity of a strained layer in the DFT code, 2 runs (20 atoms): 52 to 81 s each on 16 vCPUs (AMD EPYC, Intel Xeon).", "r²SCAN, HSE06, dielectric-dependent hybrid and spin–orbit levels of a strained layer in the DFT code, 2 runs (20 atoms): 132 to 173 s each on 16 vCPUs (Intel Xeon).", "r²SCAN relaxation of the superlattice (120 atoms): 429 s on 16 vCPUs (Intel Xeon)."]}